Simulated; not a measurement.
{"formula": "Al6C3N2", "space_group": "R-3m", "property": "vacancy", "of": {"defect": "Al vacancy", "charge": 0}, "method": {"name": "r²SCAN supercell, relaxed in a fixed cell", "program": "dft", "known_error": "In 25 pure metals the vacancy's energy was 0.3 eV from the measured one on average and up to 1.1 eV off; no alloy or metallic compound was checked, and of magnetic compounds only two oxides, whose O vacancies were 0.3 and 0.9 eV too high."}, "notes": ["An element's sites are numbered in the order in which the structure lists them."], "caution": "The crystal's structure or ground state is in some doubt; see the notes after the results.", "structure": {"cell": {"a": 3.257, "c": 40.257}, "sites": [["Al", "6c", 0, 0, 0.0873], ["Al", "6c", 0, 0, 0.1893], ["Al", "6c", 0, 0, 0.3087], ["C", "3a", 0, 0, 0], ["C", "6c", 0, 0, 0.1349], ["N", "6c", 0, 0, 0.2636]], "relaxed_in": "r²SCAN", "starting_structure": "a measured one from the Crystallography Open Database"}, "values": {"formation_energy_with_its_atom_put_in_its_element_eV": null, "element_as": null, "change_of_net_moment_muB": null}, "ground_state": {"method": "r²SCAN", "program": "dft", "energy_above_hull_meV_per_atom": 101, "magnetic_order": "none"}, "notes_on_the_results": {"notes": ["Its energy isn't settled. The electrons or holes that it frees crowd the bands of so small a supercell, which can make its energy far too high. In a supercell of 99 atoms that repeats every 9.8 Å, the calculation gave 1.48 eV for the vacancy on Al3, against fcc Al (space group Fm-3m). A lone vacancy's energy in this crystal may be very different, so nothing here counts as a value. A learned potential (PET-OMat) gave DFT its first guess.", "The remaining notes are on the crystal's structure and ground state.", "The ground state's bands, in r²SCAN, touch or overlap only slightly, and that functional can close a real gap."]}, "run_times": {"this_property": ["The learned potential PET-OMat, relaxations of a supercell with a vacancy (98 atoms, 3 defect positions): 73 s on 16 vCPUs (Intel Xeon).", "r²SCAN relaxation in a fixed cell (98 atoms, 15 k-points, 6 steps): 4 s on one H100 GPU.", "r²SCAN relaxation in a fixed cell, 2 runs (15 k-points): 36 s (98 atoms, 8 steps) and 57 s (99 atoms, 6 steps) on 16 vCPUs.", "r²SCAN single point, 2 runs (11 atoms): 5 s (135 k-points) and 24 s (1,215 k-points) on 4 vCPUs (Intel Xeon Platinum 8488C).", "r²SCAN single point, 2 runs (98 atoms): 28 s (15 k-points) and 2.5 min (135 k-points) on 16 vCPUs.", "Together these used 94 vCPU-minutes and 4 s of an H100.", "Its runs, timed or not, include those on the perfect crystal, but not any shared ones behind its element's energy."]}}